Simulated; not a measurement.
{"material": "amorphous La₀.₈Sr₀.₂O₁.₄ on 4H-SiC", "family": "amorphous insulators on GaN and silicon carbide", "design": {"channel": "4H-SiC", "host": "La", "guest": "Sr", "share": 0.2, "nitrogen": 0}, "what": "band alignment of amorphous La₀.₈Sr₀.₂O₁.₄ on 4H-SiC(0001)", "method": "The line-up is the mean of 4 stacks in r²SCAN, and the insulator's edges are the median of 4 vibrating cells in dielectric-dependent PBE0. All were quenched with the learned potential PET-MAD. The channel's edges are HSE06's, with spin–orbit coupling. The code is our DFT code, but for the channel's lattice and spin–orbit shift and the permittivity, which are VASP's. The interfaces are abrupt, with no interlayer. A stack has a gap if r²SCAN gives it over 0.3 eV at its one k-point. The others are averaged in, and the barriers are unsound if they are the majority. VASP is version 6.6.1, in our patched build r9 for the channel, and its unpatched build for the permittivity. Stacks and cells of the glass are tested by their structures, with limits of our own, and those that fail are left out of the means. A stack fails if no chain of bonds leads through its insulator, if it holds a molecule of N₂, or if it partly crystallised. A cell of the glass fails for either of the last two reasons, and also counts as partly crystallised if neighbouring cations' bond-order vectors q₆ overlap by over 0.5 on average. One with a bond between two anions is also run in r²SCAN on 2×2×2 k-points, and fails unless it has a gap of at least 0.5 eV there. Any that fail several tests are counted under only one. The method's own check against measurements was made without these tests. In 1 of the 4 cells of the glass that count, the relaxation stopped with a force of over 0.1 eV/Å left. The largest is 0.15 eV/Å. The optical permittivity is from r²SCAN in VASP.", "check_against_measurements": {"summary": "Barriers for holes were compared with 18 photoemission values from three groups, mostly of simple oxides on GaN. A change of insulator within one group's values was 0.63 eV off, against 1.03 eV for predicting no change, but among the metal oxides alone it was hardly better than predicting no change. Barriers for electrons failed the same check (1.6 eV off, no better than no change), and oxynitrides, the interface's own dipole and the other properties are unchecked.", "properties": {"barrier for holes": {"bar": "missed, with an error in a change of 0.63 eV, where 0.5 was allowed and predicting no change gives 1.03", "least_change_taken_as_resolved": "0.65 eV"}}, "failed": {"barrier for electrons": "an error in a change of 1.63 eV, against a bar of 0.50 and 1.60 for predicting no change"}}, "known_limit": "Against 12 measured cases on GaN and SiC, ten of this method's conduction edges were within about 0.8 eV, as often high as low. MgO's was about 3 eV too low, and that of an oxide of Al and Ti 1.5 eV too high. So a change in the barrier for electrons between insulators was no better than predicting none.", "caveats": ["By our own rule, a cell is partly crystallised if its cations' strongest Bragg peak is over half a perfect crystal's. Glassy ones have 0.15 to 0.4 of it, and some lie between.", "The hybrid's gaps of these glasses can miss those of real films by about 2 eV either way. Silica's is 9.9 eV against a measured 8.9 (Afanas'ev and Stesmans, 2000), and MgO's barriers on GaN are 2.3 eV for holes and 0.1 for electrons, against a measured 1.2 and 2.8 (Supardan and colleagues, 2019)."], "percent_of_stacks_with_a_gap": null, "channel_gap_ev": 3.137, "values": {"electron_barrier_ev": null, "hole_barrier_ev": null, "insulator_gap_ev": 4.941, "density_g_cm3": 5.424, "optical_permittivity": 3.817}, "standard_errors_of_sampling": {"electron_barrier_ev": null, "hole_barrier_ev": null, "insulator_gap_ev": 0.027, "density_g_cm3": 0.035, "optical_permittivity": 0.031}, "tests_of_the_structures": {"stacks": {"calculated": 10, "passed": 4, "partly_crystallised": 6}, "cells_of_the_glass": {"calculated": 6, "passed": 4, "partly_crystallised": 2}}, "definitions": "The barrier for holes is the channel's valence edge less the insulator's, and that for electrons is the insulator's conduction edge less the channel's. By our own rule, the glass's valence edge passes over one filled level for every 20 anions, which in oxides usually puts it 0.2 to 0.7 eV under the highest, and with nitrogen can put it further. Its conduction edge passes over up to as many empty levels that are spread over fewer than ten atoms.", "notes_on_the_results": {"why_null": "Values of percent_of_stacks_with_a_gap, electron_barrier_ev and hole_barrier_ev that aren't known to be sound are left out."}, "run_times": ["r²SCAN and HSE06 on the channel's crystal in our DFT code (8 atoms): 8 s on 16 vCPUs (Intel Xeon).", "melt, quench and vibrations of the glass with PET-MAD, 6 runs (96 atoms): 636 to 1,810 s each on 4 vCPUs (AMD EPYC, Intel Xeon).", "r²SCAN relaxation of the glass in our DFT code, 6 runs (96 atoms): 175 to 1,143 s each on 16 vCPUs (Intel Xeon).", "levels of the glass in our DFT code, once with HSE06 and twice with dielectric-dependent PBE0, 6 runs (96 atoms): 514 to 843 s each on 16 vCPUs (Intel Xeon).", "melt and quench of the insulator on the channel with PET-MAD, 10 runs (264 atoms): 719 to 1,829 s each on 16 vCPUs (AMD EPYC, Intel Xeon).", "r²SCAN relaxation of the stack in our DFT code, 10 runs (360 atoms): 271 to 690 s each on 16 vCPUs (AMD EPYC, Intel Xeon)."]}